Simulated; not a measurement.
{"material": "amorphous Si₆₅Al₃₅ oxynitride with 22% N", "family": "silicate glasses and oxynitrides", "design": {"base": "Si", "second": "Al", "second_percent": 35, "third": null, "third_percent": 0, "fourth": null, "fourth_percent": 0, "nitrogen": 22}, "nominal_atomic_percent": {"Al": 13.24, "N": 13.68, "O": 48.5, "Si": 24.58}, "method": "One cell of this glass, which learned potentials quenched from the melt and DFT then relaxed. One cell's values scatter about the glass's. Springs kept the hot anions from pairing. So fast a quench leaves more disorder than a real glass has, and the composition may really crystallise or unmix. VASP then calculated the cells in r²SCAN+rVV10 at one k-point, without spin. A cell counts as relaxed if no force is over 0.15 eV/Å. A learned potential proposes how the ions follow a strain or a field, and directions in which it slides are pinned. That can leave one cell's modulus a fifth too high. The moduli are Voigt's averages, an upper bound. Neighbours are counted within 1.32 times the cation's usual distance to its three nearest anions, and their means are over the cations. The mean bond length averages each kind of bond's median. The formation energy is from the elements' crystals and molecules, whose runs had their own cutoff and k-meshes, with no correction. The electrons' responses are plain r²SCAN's. The spectrum is of independent electrons on a finer mesh, with the empty bands raised by HSE06's shift. Tauc's line is fitted where α is 30,000 to 200,000 per cm, and no gap is given where it ends well below the cells' lowest transitions. The index is at 633 nm, from ε∞ in a finite field, with that spectrum's dispersion.", "check_against_measurements": {"summary": "Against measurements on dense films and bulk glasses of oxides and oxynitrides, this method's mean error, and its root-mean-square error in a change, were: density 1% low and 5% (45 cases); Young's modulus 18% low and 21% (29 cases); index 1% high and 3% (34 cases); dielectric constant κ 3% low and 37% (76 cases); Tauc gap 13% low and 23% (31 cases, and 1 with no value). Over amorphous materials of all sorts, they were 1% high and 2% for 50 bond lengths, and 1% high and 13% for 53 coordination numbers. No formation energy or thermal conductivity was compared.", "properties": {"density": {"bar": "met", "least_change_taken_as_resolved": "12%"}, "Young's modulus": {"bar": "missed, with an error in a change of 21% (23% among films), against a bar of 11% and 64% for predicting no change", "least_change_taken_as_resolved": "26%"}, "refractive index": {"bar": "missed, with an error in a change of 4.1% among films, against a bar of 3.5% and 19% for predicting no change", "least_change_taken_as_resolved": "7%"}, "dielectric constant κ": {"bar": "missed, with an error in a change of 37% (45% among films), against a bar of 15% and 90% for predicting no change", "least_change_taken_as_resolved": "45%"}, "Tauc gap": {"bar": "missed, with an error in a change of 23%, against a bar of 9% and 39% for predicting no change", "least_change_taken_as_resolved": "26%"}, "mean bond length": {"bar": "missed, with an error in a change of 2.7% among films, against a bar of 2% and 22% for predicting no change", "least_change_taken_as_resolved": "4%"}, "mean coordination number": {"bar": "missed, with an error in a change of 13% (15% among films), against a bar of 10% and 69% for predicting no change", "least_change_taken_as_resolved": "17%"}}}, "atoms_in_the_cell": {"Al": 14, "N": 14, "O": 50, "Si": 25}, "density_g_per_cm3": 2.667, "youngs_modulus_gpa": 110.236, "mean_coordination": 4.051, "mean_bond_length_angstrom": 1.716, "formation_energy_ev_per_atom": -2.541, "static_dielectric_constant": 6.617, "refractive_index": 1.652, "tauc_gap_ev": 5.894, "bulk_modulus_gpa": 68.79, "shear_modulus_gpa": 44.705, "electronic_dielectric_constant": 2.685, "hse06_gap_between_levels_at_gamma_ev": 4.905, "failures": [], "structure_from_the_learned_potential": {"cubic_cell_side_angstrom": 10.912, "positions_angstrom": {"Al": [[2.972, 2.106, 7.618], [3.23, 1.922, 3.313], [9.819, 3.774, 5.479], [3.028, 4.56, 1.48], [0.015, 8.708, 0.738], [0.54, 7.589, 8.423], [0.221, 1.927, 7.356], [9.5, 6.239, 4.788], [3.426, 7.342, 1.874], [3.589, 9.936, 7.604], [4.636, 10.013, 1.304], [4.481, 3.523, 9.826], [7.749, 0.743, 1.169], [0.95, 10.377, 3.007]], "N": [[4.375, 7.537, 3.465], [2.445, 0.422, 3.91], [5.969, 9.562, 2.378], [6.573, 6.378, 3.252], [2.38, 9.625, 6.229], [10.317, 6.154, 3.17], [6.857, 9.067, 4.601], [0.515, 10.356, 1.132], [2.874, 10.288, 9.309], [1.228, 7.3, 4.866], [8.205, 4.81, 4.829], [3.289, 8.885, 0.9], [6.387, 3.438, 3.146], [5.206, 5.219, 5.353]], "O": [[2.49, 1.164, 0.498], [1.581, 6.582, 7.433], [3.991, 6.196, 0.56], [10.148, 6.084, 0.437], [4.89, 0.233, 0.043], [4.108, 4.921, 2.883], [10.645, 0.365, 7.792], [3.363, 7.656, 9.367], [0.739, 8.364, 2.388], [4.676, 1.622, 2.388], [8.036, 0.286, 2.806], [10.694, 5.336, 5.841], [10.055, 6.708, 8.771], [0.263, 9.835, 4.559], [6.103, 3.84, 9.36], [2.21, 3.277, 2.707], [9.808, 2.845, 6.86], [7.179, 7.894, 7.187], [3.831, 1.949, 9.262], [2.435, 4.886, 5.451], [8.207, 10.862, 10.686], [6.842, 2.143, 0.861], [9.015, 7.699, 5.41], [8.371, 4.77, 1.944], [2.019, 3.981, 0.041], [3.708, 4.96, 9.224], [8.606, 10.012, 6.495], [3.786, 0.65, 6.778], [7.204, 5.137, 7.342], [6.101, 0.814, 4.44], [1.055, 8.29, 10.092], [3.886, 3.477, 7.119], [9.226, 8.524, 0.446], [0.052, 8.757, 7.054], [10.806, 3.951, 1.696], [0.458, 1.504, 2.306], [2.024, 6.228, 2.241], [10.562, 4.263, 9.578], [6.551, 2.983, 5.822], [7.008, 8.717, 9.761], [10.782, 3.145, 4.214], [4.18, 2.774, 4.675], [1.675, 1.606, 6.323], [0.173, 1.98, 10.622], [8.112, 5.418, 9.814], [5.746, 6.58, 9.098], [9.396, 9.332, 8.925], [1.417, 2.714, 8.521], [4.572, 3.561, 0.723], [5.044, 9.062, 7.917]], "Si": [[4.953, 5.942, 3.759], [0.864, 0.977, 0.76], [4.116, 6.332, 9.845], [0.878, 6.971, 3.194], [0.893, 3.326, 10.006], [0.573, 3.032, 2.817], [5.637, 2.754, 1.704], [6.83, 5.149, 8.909], [7.402, 4.862, 3.221], [6.803, 10.494, 3.598], [2.517, 0.303, 5.608], [6.234, 8.187, 8.452], [3.875, 4.159, 5.7], [9.72, 5.61, 9.841], [5.869, 2.412, 4.459], [8.448, 9.349, 10.237], [7.87, 8.669, 5.912], [9.899, 5.281, 1.813], [9.847, 9.965, 7.533], [1.018, 8.865, 5.6], [6.007, 8.111, 3.377], [1.327, 5.978, 5.975], [2.649, 8.873, 10.24], [6.777, 4.603, 5.894], [3.512, 0.646, 10.24]]}}, "structure_relaxed_by_dft": {"cubic_cell_side_angstrom": 10.893, "positions_angstrom": {"Al": [[2.966, 2.097, 7.597], [3.232, 1.905, 3.291], [9.781, 3.758, 5.476], [3.017, 4.562, 1.481], [0.01, 8.678, 0.735], [0.543, 7.567, 8.413], [0.22, 1.923, 7.332], [9.495, 6.23, 4.781], [3.422, 7.338, 1.872], [3.581, 9.914, 7.592], [4.631, 10.022, 1.306], [4.453, 3.524, 9.808], [7.788, 0.795, 1.16], [0.963, 10.324, 2.985]], "N": [[4.35, 7.538, 3.471], [2.463, 0.391, 3.889], [5.953, 9.55, 2.386], [6.552, 6.386, 3.256], [2.379, 9.597, 6.217], [10.302, 6.144, 3.159], [6.864, 9.059, 4.594], [0.497, 10.33, 1.116], [2.848, 10.283, 9.29], [1.222, 7.276, 4.863], [8.191, 4.803, 4.819], [3.288, 8.885, 0.903], [6.378, 3.437, 3.141], [5.195, 5.21, 5.346]], "O": [[2.492, 1.156, 0.52], [1.583, 6.557, 7.43], [3.983, 6.188, 0.557], [10.157, 6.079, 0.431], [4.89, 0.24, 0.027], [4.096, 4.912, 2.884], [10.669, 0.353, 7.785], [3.348, 7.654, 9.35], [0.765, 8.354, 2.388], [4.684, 1.61, 2.374], [8.035, 0.304, 2.791], [10.67, 5.313, 5.838], [10.029, 6.693, 8.738], [0.26, 9.816, 4.547], [6.078, 3.837, 9.355], [2.201, 3.262, 2.699], [9.767, 2.823, 6.854], [7.173, 7.879, 7.171], [3.803, 1.957, 9.246], [2.421, 4.862, 5.431], [8.2, 10.845, 10.675], [6.855, 2.174, 0.843], [9.019, 7.691, 5.402], [8.341, 4.79, 1.929], [2.012, 3.981, 0.038], [3.683, 4.96, 9.195], [8.608, 10.004, 6.494], [3.779, 0.644, 6.763], [7.196, 5.127, 7.34], [6.102, 0.814, 4.436], [1.046, 8.262, 10.079], [3.88, 3.467, 7.104], [9.2, 8.49, 0.461], [0.06, 8.733, 7.049], [10.763, 3.923, 1.691], [0.448, 1.488, 2.307], [2.022, 6.202, 2.228], [10.525, 4.246, 9.559], [6.541, 2.982, 5.823], [6.999, 8.693, 9.75], [10.758, 3.14, 4.216], [4.174, 2.764, 4.658], [1.67, 1.602, 6.294], [0.175, 1.972, 10.6], [8.088, 5.424, 9.82], [5.731, 6.571, 9.081], [9.393, 9.31, 8.925], [1.411, 2.715, 8.494], [4.551, 3.558, 0.723], [5.034, 9.048, 7.907]], "Si": [[4.926, 5.944, 3.762], [0.861, 0.968, 0.761], [4.103, 6.328, 9.821], [0.885, 6.951, 3.189], [0.887, 3.322, 9.983], [0.564, 3.015, 2.817], [5.637, 2.757, 1.692], [6.816, 5.139, 8.905], [7.377, 4.869, 3.213], [6.805, 10.48, 3.587], [2.517, 0.291, 5.589], [6.229, 8.174, 8.436], [3.869, 4.147, 5.684], [9.699, 5.604, 9.822], [5.866, 2.41, 4.454], [8.434, 9.329, 10.231], [7.871, 8.662, 5.904], [9.879, 5.271, 1.803], [9.845, 9.946, 7.535], [1.013, 8.845, 5.591], [5.989, 8.109, 3.383], [1.322, 5.954, 5.97], [2.636, 8.87, 10.231], [6.766, 4.604, 5.889], [3.504, 0.652, 10.22]]}}, "run_times": ["melt and quench on the learned potential PET-MAD-S 1.6 (with VASP's single points, to correct its pressure), 6 runs (98 to 103 atoms): 2,656 to 6,568 s each on 4 vCPUs (AMD EPYC, Intel Xeon).", "r²SCAN+rVV10 relaxation in VASP, 6 runs (98 to 103 atoms): 191 to 357 s each on 16 vCPUs (AMD EPYC, Intel Xeon).", "r²SCAN response to a field in VASP, 4 runs (98 to 103 atoms): 632 to 1,000 s each on 16 vCPUs (AMD EPYC, Intel Xeon).", "r²SCAN+rVV10 force constants in VASP, 4 runs (98 to 103 atoms): 427 to 873 s each on 16 vCPUs (AMD EPYC).", "r²SCAN+rVV10 elastic constants in VASP, 6 runs (98 to 103 atoms): 552 to 1,235 s each on 16 vCPUs (AMD EPYC).", "HSE06 levels in VASP, 4 runs (98 to 103 atoms): 87 to 157 s each on 16 vCPUs (AMD EPYC).", "r²SCAN optical spectrum in VASP, 4 runs (98 to 103 atoms): 523 to 913 s each on 16 vCPUs (AMD EPYC).", "r²SCAN response to a field in VASP (again, by damped steps, as the Born charges had missed their sum rule) (103 atoms): 2,005 s on 16 vCPUs (AMD EPYC)."]}